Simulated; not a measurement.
{"formula": "SrFe2As2", "space_group": "I4/mmm", "property": "the optical frequencies, with the atoms that move in each", "method": {"name": "lattice dynamics at Γ, starting from the crystal as relaxed in PBE+D3", "program": "our DFT code", "run_in": "PBE+D3", "as_run": ["Our DFT code calculated the vibrations at Γ by perturbation theory in PBE+D3, for the relaxed crystal, in its magnetic order and averaged over that order's domains."], "in_general": "The harmonic frequencies at the zone centre of the primitive cell are calculated in the ground state's own method and magnetic order, for a metal or an insulator. They leave out the longitudinal shift, anharmonicity and the rest of the zone, so they can't show that a crystal is stable. Against 15 or more crystals' measurements, r²SCAN's and HSE06's highest frequency was typically 2 or 3% off, more if soft. Our DFT code gives the force constants, or VASP the forces on displaced atoms, from which our own scripts take them. The scripts impose the crystal's symmetry and the acoustic sum rule, and find the modes."}, "notes": ["Our DFT code calculated the vibrations at Γ by perturbation theory in PBE+D3, for the relaxed crystal, in its magnetic order and averaged over that order's domains."], "values": {"lowest_optical_vibration_at_Γ_in_cm⁻¹": 119, "highest_vibration_at_Γ_without_the_longitudinal_shift_in_cm⁻¹": 299}, "structure": {"cell": {"a": 3.892, "c": 11.877}, "sites": [["Sr", "2a", 0, 0, 0], ["Fe", "4d", 0, 0.5, 0.25], ["As", "4e", 0, 0, 0.3597]], "relaxed_in": "PBE+D3", "starting_structure": "a measured one from the Crystallography Open Database"}, "notes_on_the_results": {"notes": ["Optical vibrations at Γ in cm⁻¹, each with the element that has the largest share of its kinetic energy: 119 (×2, 75% Sr), 122 (75% Sr), 130 (×2, 72% As), 188 (100% As), 232 (100% Fe), 277 (59% Fe), 279 (×2, 54% Fe), 299 (×2, 72% Fe).", "Each element's frequency in cm⁻¹, if one of its atoms moved in every primitive cell, all in step, with the other atoms held, as a root mean square over sites and directions: Sr 105, Fe 233 and As 191. That leaves out the forces between an atom and its own copies, the nearest 3.9 Å away, so an atom that moved alone could be far faster. The root mean square of all the frequencies at Γ, with the three acoustic ones as zero, is 196 cm⁻¹."]}, "run_times": {"this_calculation": ["Our DFT code, PBE+D3 DFPT Γ-point phonons with their ground state (10 atoms, 504 k-points, spin-polarised): 23 min on 16 vCPUs (AMD EPYC)."]}}